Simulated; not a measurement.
{"formula": "KLuSe2", "space_group": "R-3m", "property": "relaxed structure and formation energy", "method": {"name": "r²SCAN+rVV10", "program": "dft"}, "notes": ["A learned potential took the relaxation's first steps, and DFT finished it. No distortion of lower symmetry was looked for, except any that an order of spins or orbitals brings, so the crystal may be unstable against one.", "The hull is built from a list of measured and predicted phases of these elements, in the same method. Most of those were relaxed by a learned potential and then loosely by DFT, which in a few left the potential's cell as it was.", "The formation energy is relative to bcc K, hcp Lu (ferromagnetic in r²SCAN+rVV10, unlike the real metal; the moments lower that metal by about 25 meV per Lu atom) and trigonal Se.", "Our list of phases has no other structure of this formula, so none was compared.", "The gap in r²SCAN+rVV10 is typically 20 to 30% too narrow, by our tests."], "structure": {"cell": {"a": 4.091, "c": 22.634}, "sites": [["K", "3a", 0, 0, 0], ["Lu", "3b", 0, 0, 0.5], ["Se", "6c", 0, 0, 0.2347]], "relaxed_in": "r²SCAN+rVV10", "before_relaxation": {"source": "a calculated one, made by putting other elements into a structure from the Materials Project or the Crystallography Open Database and relaxing it with the learned potential PET-OMat", "space_group": "R-3m", "cell": {"a": 4.142, "c": 22.965}, "sites": [["K", "3a", 0, 0, 0], ["Lu", "3b", 0, 0, 0.5], ["Se", "6c", 0, 0, 0.2338]]}}, "values": {"formation_energy_eV_per_atom": -1.99, "energy_above_hull_meV_per_atom": 0, "cohesive_energy_eV_per_atom": 4.72, "band_gap_eV": 2.27, "gap_is_direct": false, "least_direct_gap_eV": 3.25, "density_g_per_cm3": 5.65, "volume_Å3_per_atom": 27.34, "magnetic_order": "none", "dimensions_of_bonding": 3, "is_polar": false, "nearest_neighbours_Å": {"Lu–Se": 2.82, "K–Se": 3.25}, "neighbours": {"K": "6 Se at 3.25 Å [KSe₆ octahedron, angles 78 to 102°]", "Lu": "6 Se at 2.82 Å [LuSe₆ octahedron, angles 87 to 93°]", "Se": "3 Lu at 2.82 Å and 3 K at 3.25 Å"}, "lowest_mixture_of_other_formulas": [{"formula": "KLu5Se8", "space_group": "C2/m", "share_of_atoms": 0.7, "formation_energy_eV_per_atom": -2.037, "structure_is_from": "OQMD"}, {"formula": "K2Se", "space_group": "Fm-3m", "share_of_atoms": 0.3, "formation_energy_eV_per_atom": -1.292, "structure_is_from": "the Materials Project"}], "energy_above_that_mixture_meV_per_atom": -177}, "notes_on_the_results": {"notes": ["Through its 6 Se, Lu shares edges with 6 Lu. That count leaves out K.", "The relaxed crystal is itself among the listed phases, one built by analogy with a form of KSmSe₂.", "No moments survive from a start with parallel spins.", "The band gap is indirect, from Γ to the zone-boundary point k = (0, 0.5, 1). The least direct gap lies at the zone-boundary point k = (0, 0.5, 1). Here k is in the reciprocal axes of the conventional cell."], "on_the_method": {"known_error": "On compounds with a large volume per atom in our tests, it missed measured formation enthalpies by 0.06 eV per atom and volumes by 1.7% on average. Its competing phases and elements may have used any of our builds. Put on one zero, their energies agreed within 0.13 meV per atom in nine of ten, but about one magnetic run in fifty ended in another state."}}, "run_times": {"relaxation_and_ground_state": ["r²SCAN+rVV10 single point, 2 runs (4 atoms): 6 s (392 k-points) and 8 s (100 k-points, spin-polarised) on 4 vCPUs (AMD EPYC).", "r²SCAN+rVV10 relaxation (4 atoms, 100 k-points, 5 steps): 6 s on 4 vCPUs (AMD EPYC).", "r²SCAN+rVV10 single point with band energies, 2 runs (4 atoms, 100 k-points): 3 s (bands at 8 k-points) and 5 s (bands at 68 k-points) on 4 vCPUs (AMD EPYC).", "Together these used 1.9 vCPU-minutes."]}}